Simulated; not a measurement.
{"material": "amorphous Zn₇₉In₁₃Sn₈ oxide", "nominal_atomic_percent": {"In": 6.06, "O": 53.38, "Sn": 3.73, "Zn": 36.83}, "how_its_cells_were_made": "The learned potential PET-MAD-S 1.6 cooled 6 melts of about 100 atoms (starting temperature 2200 to 2600 K) at 48 to 170 K/ps, with its pressure corrected to DFT's, to 45% of their starting temperature, and then to 300 K in a few ps. VASP, in r²SCAN+rVV10 without spin, then relaxed each glass's atoms and volume at 0 K. Springs kept the hot anions from pairing. So fast a quench leaves more disorder than a real glass has, and the composition may really crystallise or unmix.", "cell": "Number 6 of 6. One cell's values scatter about the glass's.", "atoms_in_the_cell": {"In": 6, "O": 54, "Sn": 4, "Zn": 37}, "structure": {"method": "A learned potential's quench, last relaxed in r²SCAN+rVV10 by our DFT code.", "cubic_cell_side_angstrom": 10.644, "positions_angstrom": {"In": [[4.56, 3.52, 10.38], [8.66, 1.87, 5.48], [3.07, 9.67, 4.08], [10.2, 8.92, 4.61], [9.05, 7.05, 9.86], [1.47, 4.51, 0.17]], "O": [[5.13, 5.45, 3.33], [0.05, 7.93, 8.65], [0.59, 5.13, 7.08], [7.05, 7.62, 9.24], [1.79, 1.36, 0.21], [10.3, 0.25, 8.91], [10.05, 0.2, 1.63], [5.25, 5.56, 10.64], [4.7, 1.46, 0.13], [8.86, 8.67, 0.53], [7.18, 0.36, 5.84], [1.92, 2.03, 3.46], [8.81, 5.87, 8.09], [10.13, 0.31, 5.9], [8.82, 8.53, 6.48], [5.42, 9.08, 7.14], [1.05, 10.25, 3.88], [6.22, 3.5, 1.63], [1.68, 5.23, 3.8], [3.21, 7.25, 9.03], [1.68, 2.14, 7.23], [5.15, 1.76, 7.03], [10.58, 2.88, 4.98], [5.14, 1.67, 3.49], [5.24, 9.55, 4.15], [3.2, 7.62, 3.94], [3.38, 5.26, 6.27], [7.58, 10.64, 8.91], [6.28, 3.4, 9.1], [10.53, 4.16, 1.7], [2.94, 4.25, 9.17], [8.36, 1.98, 0.08], [3.43, 10.58, 2.13], [5.99, 7.54, 1.78], [1.64, 9.16, 0.2], [0.17, 6.28, 0.2], [6.43, 7.14, 5.25], [6.93, 10.5, 1.34], [0.96, 7.87, 5.86], [8.08, 6.1, 2.78], [4.69, 9.18, 10.39], [8.05, 5.31, 0.19], [9.55, 6.13, 5.18], [2.85, 10.39, 8.67], [3.09, 3.63, 1.37], [8.35, 9.28, 3.67], [0.02, 7.72, 2.79], [2.76, 6.39, 1.17], [6.71, 4.07, 5.22], [0.01, 3.51, 9.59], [3.04, 0.43, 5.61], [8.18, 2.05, 3.5], [5.78, 5.59, 7.51], [8.41, 2.85, 7.32]], "Sn": [[6.51, 5.51, 1.62], [10.13, 6.97, 6.96], [3.25, 10.6, 0.08], [1.19, 1.26, 5.31]], "Zn": [[3.62, 2.07, 2.42], [3.97, 5.75, 8.18], [3.4, 5.06, 2.64], [4.09, 8.81, 8.41], [6.79, 5.41, 9.22], [6.71, 9.27, 10.27], [6.58, 1.73, 0.8], [3.39, 1.16, 7.45], [9.1, 10.15, 7.53], [6.58, 7.47, 7.33], [6.51, 3.06, 3.54], [1.64, 7.3, 10.13], [2.31, 6.57, 5.39], [6.31, 3.51, 7.11], [0.77, 3.48, 3.16], [5.2, 7.53, 3.65], [7.82, 8.2, 2.16], [0.8, 1.8, 9.17], [7.68, 2.02, 8.92], [5.18, 5.38, 5.45], [5.44, 10.5, 2.49], [7.76, 5.77, 4.73], [1.78, 7.05, 2.68], [0.23, 4.79, 5.18], [5.27, 0.89, 5.23], [1.05, 9.57, 8.9], [9.17, 3.66, 0.38], [9.9, 6.01, 2.07], [8.42, 0.38, 2.68], [2.17, 4.02, 7.34], [9.16, 0.17, 10.52], [6.2, 0.13, 7.57], [7.04, 9.12, 5.19], [4.35, 7.3, 0.32], [9.72, 4.14, 7.99], [0.03, 9.01, 1.33], [1.11, 0.88, 2.04]]}}, "density": {"method": "The volume that VASP's r²SCAN+rVV10 gave after the learned potential's quench.", "known_error": "It was 4% from the measured density (root mean square) in 45 oxide glasses and dense films.", "g_per_cm3": 6.12}, "thermal_conductivity": {"method": "Calculated by the harmonic theory of Allen and Feldman, in r²SCAN+rVV10 without spin, by our plane-wave PAW DFT code. That relaxed the cell's atoms again at its volume, to 0.003 eV/Å, and found its force constants by perturbation theory, at 500 eV and Γ. They were interpolated to 4×4×4 wavevectors, with the long-ranged forces of the Born charges. A mode's diffusivity sums its couplings to the others by the heat flux, and we gave that sum's delta function a Gaussian's standard deviation of 0.92 meV, which is four spacings of the lower half of the modes. The modes have Bose–Einstein statistics, and the structure is frozen at every temperature. Anharmonicity, the long free paths of sound waves, any electrons' heat and a film's interfaces are left out.", "known_error": "It usually reads low, and it failed its check on films. For about 55 bulk oxide glasses at room temperature, it gave a median 0.8 of the measured value, and 0.65 to 1.1 for eight in ten. About a quarter of those were measured as diffusivities, which we multiplied by our own heat capacities. For 19 oxide and nitride films the median was 0.8 too, but that range was 0.5 to 1.6, and it predicted the changes between one laboratory's films no better than assuming none. In–Zn and In–Ga–Zn oxides read 0.45 to 0.75, and no oxide of Hf or Zr could be checked. Other temperatures are nearly unchecked, and the cold values can be much lower still, as Si₃N₄'s was at 100 K.", "at_300_k_w_per_m_k": 0.842, "along_x_y_and_z_at_300_k_w_per_m_k": [0.852, 0.833, 0.841], "by_temperature_w_per_m_k": {"100 K": 0.49, "150 K": 0.635, "200 K": 0.732, "250 K": 0.798, "300 K": 0.842, "400 K": 0.895, "500 K": 0.923, "600 K": 0.939}}, "dielectric_response": {"method": "Perturbation theory in r²SCAN+rVV10 by our DFT code, on a shifted 2×2×2 mesh, with the ions' part from the harmonic modes at Γ. One soft mode can dominate that part in a cell.", "known_error": "These weren't themselves checked against measurements. In 356 oxide cells both constants were a median 2% above those of a method in VASP, whose static constant erred by about 25% against measured oxides. That one was 1.6 to 1.8 times too high for five of nine films with much La or Zr, and only 0.4 to 0.6 of the four highest measured constants, those of Nb₂O₅, SrTa₂O₆, LaLuO₃ and a bismuth borate.", "electronic_dielectric_constant": 4.43, "static_dielectric_constant": 14.2, "mean_born_charges_e": {"In": 3.24, "O": -2.12, "Sn": 3.94, "Zn": 2.15}}, "notes_on_the_results": {"remarks": ["2 of the 6 melts showed Bragg peaks at first, and ended amorphous only when cooled again, faster."]}, "run_times": ["r²SCAN+rVV10 relaxation, perturbation theory with a field and Allen–Feldman sums in our DFT code (101 atoms): 659 s on 16 vCPUs (AMD EPYC)."]}